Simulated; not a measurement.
{"formula": "YScCo2Ga", "space_group": "Imm2", "property": "electric field gradients and quadrupole couplings", "method": {"name": "r²SCAN", "program": "dft", "known_error": "In our tests on 74 crystals, none a known magnet or with a U, 83 quadrupole couplings lay typically 10% from the measured ones, but small ones can be far off, and in four salts with nearly degenerate d orbitals Fe's Mössbauer splittings were mostly 1.6 to 3 times too large."}, "notes": ["The gradients are for atoms at rest. Vzz is the tensor's principal value of largest size. A coupling is the size of eQVzz/h, for the isotope's tabulated quadrupole moment Q (Stone, IAEA, INDC(NDS)-0833, 2021).", "The gradients are those of the magnetic state, whose order, uneven filling of the orbitals or slight distortion can give a site a gradient or an asymmetry that the structure's symmetry forbids. Where it makes a site's atoms differ, the largest is given. An NQR line leaves out the hyperfine field of that order, which would split it.", "The remaining notes are on the crystal's structure and ground state.", "r²SCAN puts the magnetic metals Cr, Fe and Co too low in energy beside many of their compounds, so one that has been made can seem unstable, most of all where that element is among its competing phases.", "r²SCAN can give a metal moments that are too large, or that the real one lacks, and can choose the wrong order."], "caution": "Some of these results are doubtful; see the notes after them.", "values": {"sites": {"Y": {"Vzz_1e21_V_per_m2": -5.41, "asymmetry": 0.92}, "Sc": {"Vzz_1e21_V_per_m2": -2.84, "asymmetry": 0.78, "isotope": "45Sc", "quadrupole_coupling_size_MHz": 15.1, "highest_NQR_line_MHz": 3.02}, "Co": {"Vzz_1e21_V_per_m2": 1.32, "asymmetry": 0.88, "isotope": "59Co", "quadrupole_coupling_size_MHz": 13.4, "highest_NQR_line_MHz": 2.63}, "Ga": {"Vzz_1e21_V_per_m2": 9.09, "asymmetry": 0.81, "Vzz_axis": "along c", "isotope": "69Ga", "quadrupole_coupling_size_MHz": 37.6, "highest_NQR_line_MHz": 20.8}}}, "structure": {"cell": {"a": 4.078, "b": 5.2, "c": 8.08}, "sites": [["Y", "2a", 0, 0, 0], ["Sc", "2a", 0, 0, 0.4105], ["Co", "4d", 0, 0.2827, 0.7079], ["Ga", "2b", 0, 0.5, 0.2043]], "relaxed_in": "r²SCAN", "starting_structure": "a calculated one from the Open Quantum Materials Database"}, "ground_state": {"method": "r²SCAN", "program": "dft", "energy_above_hull_meV_per_atom": 137, "magnetic_order": "antiferromagnetic"}, "notes_on_the_results": {"notes": ["By Löwdin's projections, Ga's p orbital along the axis of Vzz holds 0.87 electrons, and the two across it 0.96 each on average. These counts move charge from anions to cations, so they compare only between sites with like neighbours, and to about 0.03 electron. In our tests an imbalance of under 0.2 electron followed the gradient poorly.", "At Y, Sc and Co, a coarser mesh of k-points may change the gradient by up to a quarter, or by 0.04 × 10²¹ V/m² where it is small.", "Where the asymmetry is near 1, Vzz's sign and axis say little."]}, "run_times": {"this_property": ["r²SCAN single point with electric field gradients, 2 runs (10 atoms, spin-polarised): 1.9 min (1,152 k-points) and 3.0 min (2,304 k-points) on 16 vCPUs (AMD EPYC).", "r²SCAN single point (10 atoms, 576 k-points, spin-polarised): 54 s on 16 vCPUs (AMD EPYC).", "Together these used 93 vCPU-minutes."]}}